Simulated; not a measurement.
{"formula": "Cs3K2TlF6", "space_group": "C2/m", "property": "orbital make-up of the electronic states", "method": {"name": "r²SCAN, with Löwdin's projections of the states", "program": "our DFT code", "known_error": "In our tests on 61 crystals, our DFT code and VASP agreed within 0.05 eV on a centre and 1 point on a share nine times in ten, but another choice of orbitals often changes a share by 10 to 60% of itself, and typically moves a centre by 0.1 eV, or by 0.3 for an early metal's d and 0.7 for a metal's p."}, "notes": ["Our DFT code projects the states on free atoms' orbitals, made orthogonal by Löwdin's method, and our own script averages over energy, so counts and shares are approximate.", "A shell's centre is the mean energy of the middle 80% of its filled states, over all its element's atoms, and its marks are the means around their 10% and 90% points. Its count includes its share of the bonds, so a formally empty shell has one too.", "What a shell has below the lowest energy that is counted, as in the 2s bands of N, O and F, is left out, so its count can be short.", "Energies are from the valence-band top, and states are counted down to −12 eV, or −17 for Cs 5p, K 3p and Tl 6s. A shell may have gaps between its marks, so its centre is a mean and needn't be a level. Weight in a distant band can pull a mark far out, and the centre too.", "The shares of the highest filled and the lowest empty state are means over any states that are degenerate with them. Those within 0.3 eV can differ, since a flatter band nearby can outweigh that state.", "The rest of the states lies in shells that aren't named, such as most elements' outer s, or in no orbital, as between the atoms. Most metals' empty p shells aren't projected on, so their neighbours' counts and shares take in part of that weight.", "The empty d shell of Cs isn't projected on, so the other atoms' shares take in part of that weight.", "These states are calculated without spin–orbit coupling, which would split Cs 5p and Tl 6p.", "The remaining notes are on the crystal's structure and ground state.", "Without spin–orbit coupling, the gap in r²SCAN of a halide of Tl or Pb is typically about 10% too narrow.", "With spin–orbit coupling a gap in r²SCAN is usually too narrow, so it needn't be nearer the real one than the gap without."], "values": {"filled_shells": {"Cs 5p": {"electrons_per_atom": 5.9, "centre_eV": -6.58, "lower_mark_eV": -7.2, "upper_mark_eV": -5.6}, "K 3p": {"electrons_per_atom": 6.0, "centre_eV": -11.27, "lower_mark_eV": -11.4, "upper_mark_eV": -11.2}, "Tl 6s": {"electrons_per_atom": 1.8, "centre_eV": -2.54, "lower_mark_eV": -4.0, "upper_mark_eV": -0.1}, "Tl 6p": {"electrons_per_atom": 0.5, "centre_eV": -2.56, "lower_mark_eV": -6.6, "upper_mark_eV": -1.7}, "F 2p": {"electrons_per_atom": 5.8, "centre_eV": -1.72, "lower_mark_eV": -2.3, "upper_mark_eV": -1.3}}, "shares_within_0.3_eV_of_the_valence_band_top_percent": {"F 2p": 59, "Tl 6s": 37, "the rest": 4}, "shares_within_0.3_eV_of_the_conduction_band_bottom_percent": {"Tl 6p": 65, "F 2p": 5, "the rest": 31}, "shares_of_the_highest_filled_state_percent": {"F 2p": 58, "Tl 6s": 40, "the rest": 2}, "shares_of_the_lowest_empty_state_percent": {"Tl 6p": 64, "F 2p": 4, "the rest": 32}}, "structure": {"cell": {"a": 17.597, "b": 4.029, "c": 8.091, "beta": 103.49}, "sites": [["Cs", "2a", 0, 0, 0], ["Cs", "4i", 0.3345, 0, 0.6666], ["K", "4i", 0.3319, 0, 0.1639], ["Tl", "2c", 0, 0, 0.5], ["F", "4i", 0.1639, 0, 0.6044], ["F", "4i", 0.1736, 0, 0.0678], ["F", "4i", 0.4907, 0, 0.2576]], "relaxed_in": "r²SCAN", "starting_structure": "a calculated one from the Alexandria database"}, "ground_state": {"method": "r²SCAN", "program": "our DFT code", "energy_above_hull_meV_per_atom": 32, "magnetic_order": "none"}, "notes_on_the_results": {"notes": ["The highest energy at which Cs 5p holds most of the states is −5.95 eV, and the next band begins 1.90 eV above that. The highest energy at which K 3p holds most of the states is −11.15 eV, and the next band begins 1.85 eV above that."]}, "run_times": {"this_property": ["Our DFT code, r²SCAN single point with density of states (12 atoms, 196 k-points, 1,372-point k-mesh for the density of states): 60 s on 16 vCPUs (Intel Xeon)."]}}